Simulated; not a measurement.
{"subject": "Segregation of N as an interstitial to the metastable form of the coincidence interface of NiAl(110) with N-terminated wurtzite AlN(000-1)", "series": ["Guests as interstitials at the metastable form of the coincidence interface of NiAl(110) with N-terminated wurtzite AlN(000-1), in which the guest changes", "N as an interstitial at the interfaces of NiAl (CsCl type), in which the other material or the faces that meet changes"], "method": "Plane-wave PAW r²SCAN, at a cutoff of 510 eV, with no spin–orbit coupling, zero-point energy or entropy. The periodic cell has 196 sites and one guest for every 0.93 nm² of the interface, 8.1 Å from its images. Its size is fixed, and its second interface, whose atoms are held, is 14.2 Å away across the NiAl. The learned potential PET-MAD proposed forms at the interface from 66 starts. r²SCAN relaxed 7 of those forms, mostly the likeliest to be lowest. The perfect crystal, in a cell of 128 sites, was searched likewise. The potential also started the guest on the host's sites, with that atom pushed into a hole or onto the face, and in further holes. Forms that DFT found lower from those are included. Throughout, the perfect crystal included, the guest is an added atom. It may prefer another sort of site, which isn't compared here. A guest beside a vacancy wasn't tried, and a large one may lie lower there. Nor was it tried on the sites of the AlN or inside that, where it may lie lower. Relaxations ran to 0.015 eV/Å, looser than the program's default, on 4 k-points with a Gaussian smearing of 0.25 eV. Each energy is a single point on 26 k-points, at a smearing of 0.15 eV, with a search for lower electronic states, extrapolated to no smearing. In those the program solves a few k-points and interpolates to the rest, which isn't its default, and the search's trials take a coarser mesh. The other cells' meshes are about as dense. The other methods are such single points on r²SCAN's lowest structures, scaled to their own volume of NiAl: PBEsol (480 eV, lengths × 0.9993) and RPBE (480 eV, lengths × 1.0186). Neighbours are an element's atoms up to 1.25 times as far as its nearest. A segregation energy is a form's energy less that of the guest's lowest form in the perfect crystal, so a negative one means that the interface binds it. Whether the guest would dissolve or precipitate isn't tested.", "known_errors": "In our tests on 6 cases at interfaces, twice the area moved the lowest segregation energy by 0.04 eV on average (8% of the mean size, and at most 0.11 eV), and the change in the work of separation by 0.07 eV on average (8% of the mean size, and at most 0.18 eV). Harder searches on other potentials found a form over 0.05 eV lower, in the bulk or at the interface, in none of 20 random cases, and on the faces in 4 of 20. None of those tests had a compound wire or SiO2. An added guest in a conducting compound has many forms. ", "lab_check": "Too few measurements could be compared to pass or fail our segregation energies at interfaces. Against the only one, a loosely measured enthalpy at Al's interface with Al₂O₃, r²SCAN bound the guest too weakly, by 57% of the measured size.", "clean_interface": {"method": "r²SCAN", "surface_cells_of_wire_and_partner": [8, 11], "angle_between_their_shortest_lattice_vectors_deg": 12.4, "wire_strain_percent": 0, "partner_principal_strains_percent": [3.7, -2.7], "wire_thickness_A": 14.2, "partner_thickness_A": 10.2, "wire_atoms_in_a_full_layer": 16, "wire_atoms_added_at_the_interface": -4, "wires_outer_layers": [{"atoms": 12, "spacing_from_the_partners_first_layer_A": 1.83}], "pairs_across_the_interface": {"Al-Al": {"shortest_A": 2.63, "within_2.9_A": {"pairs_per_nm2": 5.4, "mean_A": 2.78}}, "Al-N": {"shortest_A": 1.88, "within_2.3_A": {"pairs_per_nm2": 7.5, "mean_A": 1.98}}, "Ni-Al": {"shortest_A": 2.69, "within_2.94_A": {"pairs_per_nm2": 6.5, "mean_A": 2.8}}, "Ni-N": {"shortest_A": 1.95, "within_2.34_A": {"pairs_per_nm2": 6.5, "mean_A": 2.01}}}, "work_of_separation_J_m2": 3.93, "parted_face": "The faces keep the interface's own arrangement or number of atoms, so they aren't both perfect.", "work_of_adhesion_against_a_perfect_face_J_m2": 3.37, "work_of_parting_one_layer_within_the_wire_J_m2": 3.3, "found_by": "learned potentials' searches over translations and the number of the wire's formula units, with the lowest forms relaxed in r²SCAN. The orientation and termination were chosen, and the interface was kept sharp.", "antisites": "The clean interface already has Ni near a site of the crystal's Al (0.9 Å from the plane). Sites here are named by their atoms in the clean cell. So a guest or vacancy in such an atom's place is really on the other sublattice, and its binding includes that antisite's removal, while the other element in its place restores the crystal's order."}, "doubts": ["Some of these results are doubtful; see the notes after them."], "in_the_perfect_crystal": [{"form": "interstitial", "r²SCAN": {"nearest_site_of_the_clean_cell_A": 1.43, "guest_to_neighbours_A": {"Ni": [1.85, 1.85], "Al": [1.98, 1.98, 1.98, 1.98]}, "guest_Voronoi_volume_A3": 7.3, "largest_move_of_the_host_A": 0.42, "guest_Bader_charge_e": -2.29}}, {"form": "interstitial", "r²SCAN": {"nearest_site_of_the_clean_cell_A": 1.43, "guest_to_neighbours_A": {"Al": [1.79, 1.79], "Ni": [2.0, 2.0, 2.0, 2.0]}, "guest_Voronoi_volume_A3": 7.2, "largest_move_of_the_host_A": 0.35, "guest_Bader_charge_e": -1.92, "above_the_lowest_eV": 0.16}}], "at_the_interface": [{"form": "near a site of Ni, whose atom it has pushed into a hole, 1.1 Å from the plane", "such_places_per_nm2": 1.08, "r²SCAN": {"site_without_the_guest": {"neighbours": "1 N at a mean 2.11 Å, 7 Al at a mean 2.56 Å and 3 Ni at a mean 2.85 Å", "Voronoi_volume_A3": 12.3}, "guest_to_the_pushed_atom_A": 3.96, "guest_off_that_site_A": 1.33, "guest_to_neighbours_A": {"Al": [1.85, 1.87, 1.89, 1.91]}, "guest_Voronoi_volume_A3": 9.9, "largest_move_of_the_host_but_for_the_pushed_atom_A": 1.37, "guest_Bader_charge_e": -2.5, "segregation_energy_eV": -1.82}}, {"form": "interstitial, 1.5 Å from the plane", "such_places_per_nm2": 1.08, "r²SCAN": {"nearest_site_of_the_clean_cell_A": 1.9, "guest_to_neighbours_A": {"Al": [1.94, 1.98, 2.01, 2.01], "Ni": [2.07, 2.18]}, "guest_Voronoi_volume_A3": 9.0, "largest_move_of_the_host_A": 0.64, "guest_Bader_charge_e": -2.3, "segregation_energy_eV": -1.72}}, {"form": "interstitial, 1.4 Å from the plane", "such_places_per_nm2": 1.08, "r²SCAN": {"nearest_site_of_the_clean_cell_A": 1.84, "guest_to_neighbours_A": {"Al": [1.87, 1.9, 1.95], "Ni": [1.99, 2.06]}, "guest_Voronoi_volume_A3": 9.3, "largest_move_of_the_host_A": 1.23, "guest_Bader_charge_e": -2.13, "segregation_energy_eV": -1.7}}, {"form": "interstitial, 1.7 Å from the plane", "such_places_per_nm2": 1.08, "r²SCAN": {"nearest_site_of_the_clean_cell_A": 1.81, "guest_to_neighbours_A": {"Al": [1.86, 1.91, 1.93], "Ni": [2.07, 2.1]}, "guest_Voronoi_volume_A3": 11.0, "largest_move_of_the_host_A": 0.46, "guest_Bader_charge_e": -2.1, "segregation_energy_eV": -1.54}}, {"form": "interstitial, 1.5 Å from the plane", "such_places_per_nm2": 1.08, "r²SCAN": {"nearest_site_of_the_clean_cell_A": 1.83, "guest_to_neighbours_A": {"Ni": [1.87, 1.96, 2.02], "Al": [1.91, 1.92]}, "guest_Voronoi_volume_A3": 9.7, "largest_move_of_the_host_A": 0.4, "guest_Bader_charge_e": -1.77, "segregation_energy_eV": -1.5}}, {"form": "interstitial, 1.8 Å from the plane", "such_places_per_nm2": 1.08, "r²SCAN": {"nearest_site_of_the_clean_cell_A": 1.82, "guest_to_neighbours_A": {"Al": [1.84, 1.86, 1.88], "Ni": [1.98]}, "guest_Voronoi_volume_A3": 11.4, "largest_move_of_the_host_A": 0.12, "guest_Bader_charge_e": -2.16, "segregation_energy_eV": -1.37}}], "lowest_form": {"segregation_energy_eV": {"r²SCAN": -1.82, "RPBE": -1.77}, "agreement": "The methods agree on the sign. In r²SCAN and RPBE the interface binds the guest. They span 0.05 eV, or 3% of the largest."}, "cohesion": {"method": "The cell is parted between its two materials by 13 Å of vacuum, with a dipole correction, and relaxed. The change in the work of separation is the guest's energy on the faces less that in its lowest form at the interface (Rice and Wang's measure), so a positive one strengthens it and a negative one embrittles it. This is ideal brittle parting, with no plasticity, and it matters only as far as the guest gathers there. r²SCAN relaxed 12 of the potential's forms on the faces. The two materials stay joined at the cell's second interface.", "lab_check": "This sort missed its lab check, of the sign of a guest's effect on adhesion. With the guest in the lowest form that counted on either face, r²SCAN (in some cases r²SCAN+rVV10) had the right sign in 12 of 13 cases where it lowers a measured adhesion, and in 6 of 11 where it raises one (3 of 11 before we found values on oxides' faces unsound, and stopped counting them). With the guest kept on the wire's face those were 9 of 13 and 9 of 11. Most of the measurements are loose, and a bare face can be far more reactive than a real one.", "doubts": ["Some of these results are doubtful; see the notes after them."], "with_the_guest_on_the_face_of_the_wire": {"form": "added, 0.7 Å beyond the outermost plane of the face of NiAl", "r²SCAN": {"guest_to_neighbours_A": {"Ni": [1.75, 1.79], "Al": [1.84]}, "largest_move_of_the_host_A": 0.19, "guest_Bader_charge_e": -1.41, "change_in_work_function_eV": 0.18, "segregation_energy_eV": -2.35}, "change_in_work_of_separation_eV_per_guest": {"r²SCAN": -0.54, "RPBE": -0.42}, "at_this_coverage": {"r²SCAN": {"J_m2": -0.09, "percent_of_the_clean_work": -2.4}}, "agreement": "The methods agree on the sign. In r²SCAN and RPBE it lowers the work of separation of the interface. They span 0.12 eV, or 22% of the largest."}, "with_the_guest_on_the_face_of_the_other_material": {"form": "added, 2.3 Å beyond the outermost plane of the face of AlN", "r²SCAN": {"guest_to_neighbours_A": {"N": [1.09]}, "largest_move_of_the_host_A": 1.37, "guest_Bader_charge_e": 0.15, "change_in_work_function_eV": 0.1, "segregation_energy_eV": -1.54}, "change_in_work_of_separation_eV_per_guest": {"r²SCAN": 0.27, "RPBE": -0.67}, "at_this_coverage": {"r²SCAN": {"J_m2": 0.05, "percent_of_the_clean_work": 1.2}}, "agreement": "The methods disagree on the sign. In RPBE it lowers the work of this parting, which isn't the easiest. In r²SCAN it raises the work of this parting, which isn't the easiest. They span 0.94 eV, or 140% of the largest."}, "notes_on_the_results": {"doubts": ["In r²SCAN, PBEsol and RPBE, on the faces, the cell without the guest is magnetic, and the guest can change its moments.", "The clean NiAl parts more easily within itself, so this isn't where the joint would break, and its own atoms may also gain by staying on the other face.", "So its faces are metastable, and the value of a guest that disturbs them is unsure by up to about 0.6 eV."]}}, "structure": {"about": "The lowest form at the interface, relaxed in r²SCAN, in Å, from the guest outwards. The interface is normal to z.", "cell": [[0.0, 8.099, 0.0], [-11.454, 0.0, 0.0], [0.189, -0.338, 24.454]], "atoms": "N 0.00 0.00 0.00; Al 1.23 -1.36 0.27; Al -0.01 0.30 -1.84; Al 0.42 1.83 0.28; Al -1.70 -0.78 0.36; Al 0.12 -0.09 2.64; N 0.44 1.70 2.15; N -1.65 -0.57 2.21; N 1.53 -1.30 2.10; Ni -1.62 -1.66 -1.89; Ni 1.63 -1.71 -1.98; Ni -1.33 2.48 -1.70; Al 2.83 0.47 -1.76; Ni 1.40 2.47 -1.84; Al -2.91 0.46 -1.75; Ni -1.17 -3.33 0.18; Al -2.75 2.43 0.22; Ni 1.24 -3.76 0.01; Al -0.02 -3.54 -1.88; Al 2.23 2.07 2.63; Ni -1.47 0.40 -3.74; Al -0.93 2.87 2.68; Ni 2.94 2.78 0.20; Ni 1.45 0.42 -3.77; Al -1.97 -2.35 2.69; Al -3.01 0.63 2.70; N -0.59 -3.50 2.08; N -2.66 2.38 2.09; Al 0.00 -1.61 -3.81; Ni 4.15 0.65 0.15; Al 1.17 -3.10 2.59; N 3.62 0.88 2.06; Al 3.29 -0.87 2.59; Ni -3.66 -2.44 0.24; Ni -4.43 0.21 0.19; Al -0.01 2.46 -3.79; N 0.14 -0.15 4.55; Ni 4.26 -1.55 -1.87; Al -2.87 -3.65 -1.67; Ni -4.35 -1.51 -1.84; Al 2.96 -3.65 -1.62; N 2.55 3.81 1.95; Al -2.91 -1.59 -3.85; N -3.70 -2.79 2.15; Al 2.92 -1.58 -3.91; N -4.71 0.17 2.16; Ni -4.32 2.47 -1.63; Ni 4.32 2.47 -1.81; Al -2.86 2.46 -3.73; Al 2.89 2.46 -3.79; Al 0.47 1.61 5.11; Al -1.62 -0.60 5.11; N 2.23 2.05 4.52; N -0.92 2.81 4.57; Al 1.52 -1.35 5.08; Ni -1.49 -3.63 -3.82; Ni 1.51 -3.63 -3.81; Al 5.27 -1.59 0.25; N 4.71 -2.04 2.00; N -3.00 0.60 4.59; N -1.95 -2.37 4.58; N 1.18 -3.11 4.50; N 3.27 -0.90 4.51; Ni -4.31 0.44 -3.78; Ni 4.31 0.46 -3.81; Al 0.01 0.44 -5.80; Al -5.02 -1.59 2.70; Al 5.68 0.45 -1.76; Al -4.05 3.57 2.65; Al 5.34 1.31 2.67; Al 5.64 2.55 0.23; Ni -1.42 -1.60 -5.82; Ni 1.44 -1.59 -5.84; Al -2.66 2.36 5.15; Al -0.57 -3.54 5.13; Al 4.30 -3.81 2.51; Al 3.59 0.86 5.10; Ni -1.44 2.48 -5.78; Ni 1.45 2.49 -5.78; Al -2.84 0.44 -5.81; Al 2.87 0.45 -5.83; Ni -4.29 -3.61 -3.73; Ni 4.32 -3.62 -3.72; N 5.69 3.06 2.03; Al 0.01 -3.61 -5.81; Al 2.55 3.81 5.08; Al -5.69 -3.55 -1.69; Al -3.70 -2.81 5.13; Al -4.75 0.14 5.13; N -5.07 -1.62 4.58; N -4.05 3.53 4.55; Al -5.73 -1.58 -3.83; N 5.33 1.32 4.56; Al 4.63 -2.09 5.09; N 0.46 1.62 7.01; N -1.64 -0.59 7.01; N 1.50 -1.33 6.98; Al -5.70 2.48 -3.77; N 4.29 -3.83 4.46; Al -2.88 -3.61 -5.83; Ni -4.29 -1.57 -5.87; Al 2.91 -3.61 -5.82; Ni 4.34 -1.57 -5.87; Al 0.11 -0.15 7.55; Ni -4.27 2.45 -5.78; Ni 4.33 2.46 -5.80; N -0.58 -3.52 7.03; N -2.67 2.37 7.04; N 3.57 0.88 7.01; Ni -1.40 0.46 -7.85; Al 0.03 -1.57 -7.83; Ni 1.46 0.46 -7.86; Al -0.91 2.81 7.58; Al -5.71 0.45 -5.82; Al 2.21 2.07 7.59; Al -3.02 0.59 7.58; Al 0.03 2.48 -7.80; Al -1.96 -2.34 7.62; Al 5.65 3.08 5.09; Al 3.24 -0.88 7.56; Al 1.16 -3.08 7.60; N 2.53 3.83 6.99; N -3.71 -2.78 7.03; Al -2.83 -1.57 -7.84; N -4.77 0.15 7.03; Al 2.89 -1.57 -7.84; N 4.62 -2.06 6.99; Al -2.84 2.48 -7.82; Al 2.89 2.48 -7.80; Ni 1.47 -3.60 -7.83; Ni -1.41 -3.59 -7.84; Al -5.70 -3.61 -5.80; Ni -4.27 0.46 -7.83; Ni 4.32 0.46 -7.84; Al -5.10 -1.60 7.59; Al -4.07 3.56 7.56; Al 5.31 1.34 7.59; N 0.10 -0.19 9.44; Al 4.26 -3.82 7.55; N 5.64 3.10 7.00; Ni -4.28 -3.58 -7.87; Ni 4.33 -3.60 -7.86; Al -5.71 -1.57 -7.86; Al 0.05 0.46 -9.89; N -0.91 2.77 9.48; N 2.22 2.04 9.50; N -3.03 0.57 9.48; Al -5.69 2.49 -7.81; N -1.98 -2.37 9.54; N 3.23 -0.92 9.46; Ni -1.40 -1.57 -9.82; N 1.15 -3.10 9.51; Ni 1.48 -1.59 -9.84; Al 0.47 1.53 10.05; Ni 1.50 2.49 -9.79; Ni -1.38 2.50 -9.81; Al -2.82 0.47 -9.86; Al 1.48 -1.32 10.08; Al -1.64 -0.58 10.13; Al 2.88 0.45 -9.89; Al 0.06 -3.59 -9.85; Al -2.68 2.34 9.98; Al 3.58 0.80 10.14; Al -0.58 -3.59 10.18; Ni -4.28 -1.54 -9.83; Ni 4.33 -1.54 -9.85; N -4.07 3.52 9.45; Al -2.85 -3.58 -9.88; N -5.11 -1.64 9.51; Al 2.94 -3.59 -9.89; N 5.31 1.32 9.50; Ni 4.32 2.47 -9.78; Ni -4.29 2.50 -9.81; N 4.25 -3.85 9.43; Al 2.53 3.81 10.15; Al -3.73 -2.85 10.10; Al -4.77 0.13 10.17; Al 4.59 -2.12 10.05; Al -5.71 0.47 -9.86; Al 5.63 3.10 10.05; Al 0.03 -1.57 -11.83; Ni -1.40 0.46 -11.91; Al -5.71 -3.57 -9.94; Al 0.06 2.50 -11.77; Ni 1.47 0.43 -12.04; Al -2.82 -1.54 -11.84; Al 2.91 -1.56 -11.86; Al -2.81 2.50 -11.76; Ni -1.35 -3.57 -11.82; Al 2.92 2.49 -11.82; Ni 1.54 -3.61 -11.86; Ni -4.30 0.49 -11.84; Ni 4.30 0.48 -11.89; Ni -4.24 -3.56 -12.00; Al -5.66 -1.53 -11.88; Al -5.70 2.49 -11.81; Ni 4.37 -3.56 -12.11"}, "notes_on_the_results": {"doubts": ["The clean interface is only metastable. ", "A form that counts at the interface moves three or more of the host's atoms by over 0.6 Å in this narrow cell, so its energy may depend on the coverage. ", "In PBEsol, at the interface, there's no value. Another form or spin state lies over 0.05 eV below r²SCAN's lowest there, in that method."]}, "run_times": ["relaxations with the learned potential PET-MAD, which propose the guest's sites, 4 runs (128 to 196 atoms): 113 to 476 s each on 16 vCPUs (AMD EPYC, Intel Xeon).", "r²SCAN relaxation, 20 runs (128 to 197 atoms): 128 to 716 s each on 8 vCPUs (AMD EPYC, Intel Xeon).", "r²SCAN single point, with a search for lower electronic states, in the DFT code, 4 runs (128 to 196 atoms): 34 to 162 s each on one H200.", "PBEsol stresses of the perfect crystal, for its lattice, in the DFT code (2 atoms): 5 s on 16 vCPUs (AMD EPYC).", "PBEsol single point, with a search for lower electronic states, in the DFT code, 5 runs (129 to 197 atoms): 22 to 104 s each on one H100.", "PBEsol single point, with a search for lower electronic states, in the DFT code, 3 runs (128 to 196 atoms): 19 to 79 s each on one H200.", "RPBE stresses of the perfect crystal, for its lattice, in the DFT code (2 atoms): 7 s on 16 vCPUs (AMD EPYC).", "RPBE single point, with a search for lower electronic states, in the DFT code, 6 runs (128 to 197 atoms): 21 to 104 s each on one H100.", "r²SCAN single point, with a search for lower electronic states, in the DFT code, 3 runs (196 to 197 atoms): 1,039 to 2,415 s each on 16 vCPUs (AMD EPYC, Intel Xeon).", "r²SCAN single point, with a search for lower electronic states, in the DFT code, 5 runs (197 atoms): 70 to 193 s each on one H100.", "r²SCAN single point, with a search for lower electronic states, in the DFT code, in which at least one calculation stopped for want of memory, 3 runs (197 atoms): 784 to 1,000 s each on 16 vCPUs (AMD EPYC, Intel Xeon).", "r²SCAN single point, with a search for lower electronic states, in the DFT code, 3 runs (197 atoms): 847 to 1,489 s each on 32 vCPUs (AMD EPYC, AMD EPYC 9755).", "RPBE single point, with a search for lower electronic states, in the DFT code, 2 runs (196 atoms): 23 to 96 s each on one H200.", "r²SCAN relaxation (196 atoms): 29 s on one H200.", "r²SCAN relaxation, 7 runs (196 to 197 atoms): 30 to 59 s each on one H100.", "r²SCAN relaxation, 10 runs (196 to 197 atoms): 688 to 1,784 s each on 16 vCPUs (AMD EPYC, Intel Xeon)."]}